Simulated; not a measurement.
{"formula": "Y3Pd4Ga2", "space_group": "C2/m", "property": "orbital make-up of the electronic states", "method": {"name": "r²SCAN, with Löwdin's projections of the states", "program": "our DFT code", "known_error": "In our tests on 61 crystals, our DFT code and VASP agreed within 0.05 eV on a centre and 1 point on a share nine times in ten, but another choice of orbitals often changes a share by 10 to 60% of itself, and typically moves a centre by 0.1 eV, or by 0.3 for an early metal's d and 0.7 for a metal's p."}, "notes": ["Our DFT code projects the states on free atoms' orbitals, made orthogonal by Löwdin's method, and our own script averages over energy, so counts and shares are approximate.", "A shell's centre is the mean energy of the middle 80% of its filled states, over all its element's atoms, and its marks are the means around their 10% and 90% points. Its count includes its share of the bonds, so a formally empty shell has one too.", "Energies are from the Fermi level, and states are counted down to −12 eV, or −17 for Y 4d, Ga 4s and Ga 4p. A shell may have gaps between its marks, so its centre is a mean and needn't be a level. Weight in a distant band can pull a mark far out, and the centre too.", "Densities of states are of both spins, and are converged to about 5%, except beside narrow peaks and in dips. Those at the Fermi level are averaged over about 0.1 eV, so beside a steep edge they take in its tail.", "The rest of the states lies in shells that aren't named, such as most elements' outer s, or in no orbital, as between the atoms. Most metals' empty p shells aren't projected on, so their neighbours' counts and shares take in part of that weight.", "The d shell of Y is wide enough to take in part of the neighbours' states, so its weight in the filled states and at the Fermi level can be too high."], "values": {"filled_shells": {"Y 4d": {"electrons_per_atom": 1.9, "centre_eV": -2.39, "lower_mark_eV": -5.3, "upper_mark_eV": -0.2}, "Pd 4d": {"electrons_per_atom": 9.3, "centre_eV": -3.31, "lower_mark_eV": -4.4, "upper_mark_eV": -2.1}, "Ga 4s": {"electrons_per_atom": 1.2, "centre_eV": -6.65, "lower_mark_eV": -8.1, "upper_mark_eV": -1.8}, "Ga 4p": {"electrons_per_atom": 2.3, "centre_eV": -2.61, "lower_mark_eV": -4.8, "upper_mark_eV": -0.3}}, "states_at_the_fermi_level_per_eV_per_atom": 0.65, "mean_states_per_eV_per_atom_in_ranges_from_the_fermi_level": {"−1.5 to 0 eV": 0.48, "−0.3 to 0 eV": 0.65, "0 to 0.3 eV": 0.56, "0 to 1.5 eV": 0.59}, "shares_at_the_fermi_level_percent": {"Y 4d": 42, "Ga 4p": 30, "Pd 4d": 13, "Ga 4s": 2, "the rest": 13}, "states_at_the_fermi_level_per_eV_per_atom_of_its_element": {"Y 4d": 0.82, "Pd 4d": 0.2, "Ga 4s": 0.048, "Ga 4p": 0.88}}, "structure": {"cell": {"a": 10.512, "b": 4.353, "c": 8.602, "beta": 114.32}, "sites": [["Y", "2a", 0, 0, 0], ["Y", "4i", 0.3604, 0, 0.3075], ["Pd", "4i", 0.0885, 0, 0.4131], ["Pd", "4i", 0.2808, 0, 0.9272], ["Ga", "4i", 0.3422, 0, 0.6738]], "relaxed_in": "r²SCAN", "starting_structure": "a calculated one from the Alexandria database"}, "ground_state": {"method": "r²SCAN", "program": "our DFT code", "energy_above_hull_meV_per_atom": 43, "magnetic_order": "none"}, "notes_on_the_results": {"notes": ["Within 1.5 eV of the Fermi level the density of states, per eV and atom and averaged over about 0.1 eV, is highest (0.84) at the upper end of that range. Within 1.5 eV of the Fermi level it is lowest (0.38) at −0.95 eV."]}, "run_times": {"this_property": ["Our DFT code, r²SCAN single point with density of states (9 atoms, 9×9×9 k-mesh, 17×17×17 k-mesh for the density of states): 72 s on 16 vCPUs (AMD EPYC)."]}}